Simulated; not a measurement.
{"formula": "Tb2MnGa6", "space_group": "Fm-3m", "property": "magnetic moments under pressure", "method": {"name": "r²SCAN, from cells of slightly less and more volume with the shape and atoms relaxed, at 0 K", "program": "our DFT code", "known_error": "In our tests of r²SCAN on three strongly magnetic metals, the net moment's fall with pressure was within 12% of the measured one in two of them, but three times too small in YFe₂, and in 29 crystals whose d ln m/d ln V was 1 or more, another meta-GGA found no magnetic order in half, and typically differed by a factor of two in the rest; none of those tests used our PAW files with 4f in the core."}, "notes": ["The remaining notes are on the crystal's structure and ground state.", "Tb is calculated as trivalent, with its 4f electrons held in the core, so their moment and levels are left out. Its PAW file is pslibrary's, regenerated with an added f projector that was set by agreement with VASP.", "r²SCAN can give a metal moments that are too large, or that the real one lacks, and can choose the wrong order."], "values": {"log_moment_slope_with_log_volume": 1.13, "hydrostatic_bulk_modulus_GPa": 83.7}, "structure": {"cell": {"a": 8.72}, "sites": [["Tb", "8c", 0.25, 0.25, 0.25], ["Mn", "4a", 0, 0, 0], ["Ga", "24e", 0.2833, 0, 0]], "relaxed_in": "r²SCAN", "starting_structure": "a calculated one from the Materials Project"}, "ground_state": {"method": "r²SCAN", "program": "our DFT code", "energy_above_hull_meV_per_atom": 0, "magnetic_order_without_4f_moments": "ferromagnetic"}, "notes_on_the_results": {"notes": ["With 2% less and more volume (steps of 0.02 in ln V), and the shape and atoms relaxed, in the same magnetic order, the pressure changes by +1.75 and −1.60 GPa, which is a bulk modulus of 83.7 GPa.", "The integral of the spin density's size, which is 0.44 μB per atom, changes by −2.26% when squeezed and by +2.24% when stretched, so d ln m/d ln V is 1.13. The net moment changes by −0.041 and +0.041 μB per formula unit."]}, "run_times": {"this_property": ["Our DFT code, r²SCAN relaxation in a fixed cell, 3 runs (9 atoms, 8×8×8 k-mesh, spin-polarised, 3 steps): 12 to 15 s each on 16 vCPUs (AMD EPYC), summing to 42 s."]}}